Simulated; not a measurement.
{"formula": "MnCl3F4", "space_group": "P-1", "property": "band gap", "method": {"name": "HSE06, without phonons or spin–orbit coupling", "program": "dft", "known_error": "In our tests HSE06 left no gap in two magnets that are measured to have one of about 1 eV or more."}, "notes": ["The calculation keeps the crystal's symmetry, so it could miss a gap that needs orbitals or charges to order, or atoms to pair.", "The remaining notes are on the crystal's structure and ground state.", "Without a U, r²SCAN+rVV10 can turn an insulating oxide or halide with moments into a metal.", "r²SCAN+rVV10 can give a metal moments that are too large, or that the real one lacks, and can choose the wrong order."], "caution": "The crystal's structure or ground state is in some doubt; see the notes after the results.", "structure": {"cell": {"a": 3.768, "b": 8.927, "c": 9.462, "alpha": 113.82, "beta": 93.2, "gamma": 89.15}, "sites": [["Mn", "2i", 0.0158, 0.1064, 0.1702], ["Cl", "2i", 0.5743, 0.6186, 0.3967], ["Cl", "2i", 0.6195, 0.1884, 0.6328], ["Cl", "2i", 0.6063, 0.5985, -0.0042], ["F", "2i", -0.0055, 0.1203, -0.0276], ["F", "2i", 0.0412, 1.0587, 0.3306], ["F", "2i", 0.0198, 0.3165, 0.2704], ["F", "2i", 0.485, 0.9006, 0.8401]], "relaxed_in": "r²SCAN+rVV10", "starting_structure": "a calculated one from the Alexandria database"}, "values": {"band_gap_eV": 0.0}, "ground_state": {"method": "r²SCAN+rVV10", "program": "dft", "energy_above_hull_meV_per_atom": 28, "band_gap_eV": 0.0, "magnetic_order": "antiferromagnetic"}, "notes_on_the_results": {"notes": ["The remaining notes are on the crystal's structure and ground state.", "The crystal's relaxation moved far from the starting structure."]}, "run_times": {"this_property": ["HSE06 single point with band energies, 2 runs (32 atoms, 24 k-points, bands at 9 k-points, spin-polarised): 2.4 to 5.9 min each on 32 vCPUs.", "PBEsol+U single point, 2 runs (32 atoms, 6 k-points, spin-polarised): 22 to 26 s each on 4 vCPUs (Intel Xeon).", "PBEsol+U search for the lowest filling of the orbitals (32 atoms, 6 k-points, spin-polarised, light settings): 2.6 min on 4 vCPUs (AMD EPYC).", "Together these used 4.7 vCPU-hours."]}}